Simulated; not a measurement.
{"formula": "Cd(IO3)F", "space_group": "P2_12_12_1", "property": "orbital make-up of the electronic states", "method": {"name": "r²SCAN, with Löwdin's projections of the states", "program": "our DFT code", "known_error": "In our tests on 61 crystals, our DFT code and VASP agreed within 0.05 eV on a centre and 1 point on a share nine times in ten, but another choice of orbitals often changes a share by 10 to 60% of itself, and typically moves a centre by 0.1 eV, or by 0.3 for an early metal's d and 0.7 for a metal's p."}, "notes": ["Our DFT code projects the states on free atoms' orbitals, made orthogonal by Löwdin's method, and our own script averages over energy, so counts and shares are approximate.", "A shell's centre is the mean energy of the middle 80% of its filled states, over all its element's atoms, and its marks are the means around their 10% and 90% points. Its count includes its share of the bonds, so a formally empty shell has one too.", "What a shell has below the lowest energy that is counted, as in the 2s bands of N, O and F, is left out, so its count can be short.", "In our tests against measurement (in arXiv:1505.05245 and arXiv:2007.11150), r²SCAN put the d states of Zn and Cd 1.6 to 3.2 eV too high.", "Energies are from the valence-band top, and states are counted down to −12 eV, or −17 for Cd 4d. A shell may have gaps between its marks, so its centre is a mean and needn't be a level. Weight in a distant band can pull a mark far out, and the centre too.", "The shares of the highest filled and the lowest empty state are means over any states that are degenerate with them. Those within 0.3 eV can differ, since a flatter band nearby can outweigh that state.", "The rest of the states lies in shells that aren't named, such as most elements' outer s, or in no orbital, as between the atoms. At the lowest empty state it is so large that the named shells are a poor description. Most metals' empty p shells aren't projected on, so their neighbours' counts and shares take in part of that weight.", "These states are calculated without spin–orbit coupling, which would split I 5p.", "The remaining notes are on the crystal's structure and ground state.", "The gap in r²SCAN is typically 20 to 30% too narrow, by our tests.", "With spin–orbit coupling a gap in r²SCAN is usually too narrow, so it needn't be nearer the real one than the gap without."], "structure": {"cell": {"a": 5.531, "b": 5.829, "c": 10.971}, "sites": [["Cd", "4a", 0.0476, 0.1795, 0.3539], ["I", "4a", 0.0249, 0.9031, 0.6151], ["O", "4a", 0.1217, 0.6589, 0.9486], ["O", "4a", 0.1823, 0.8509, 0.4725], ["O", "4a", 0.2312, 0.9541, 0.2006], ["F", "4a", 0.2587, 0.5661, 0.713]], "relaxed_in": "r²SCAN", "starting_structure": "a calculated one from the Open Quantum Materials Database"}, "values": {"filled_shells": {"Cd 4d": {"electrons_per_atom": 9.9, "centre_eV": -5.63, "lower_mark_eV": -6.3, "upper_mark_eV": -3.7}, "I 5p": {"electrons_per_atom": 2.2, "centre_eV": -4.71, "lower_mark_eV": -7.1, "upper_mark_eV": -1.6}, "O 2p": {"electrons_per_atom": 5.0, "centre_eV": -2.05, "lower_mark_eV": -5.6, "upper_mark_eV": -0.3}, "F 2p": {"electrons_per_atom": 5.7, "centre_eV": -2.46, "lower_mark_eV": -4.8, "upper_mark_eV": -1.0}}, "shares_within_0.3_eV_of_the_valence_band_top_percent": {"O 2p": 77, "F 2p": 8, "Cd 4d": 4, "I 5p": 4, "the rest": 7}, "shares_within_0.3_eV_of_the_conduction_band_bottom_percent": {"I 5p": 41, "O 2p": 23, "F 2p": 2, "the rest": 34}, "shares_of_the_highest_filled_state_percent": {"O 2p": 66, "F 2p": 12, "Cd 4d": 6, "I 5p": 6, "the rest": 10}, "shares_of_the_lowest_empty_state_percent": {"I 5p": 37, "O 2p": 18, "F 2p": 1, "the rest": 44}}, "ground_state": {"method": "r²SCAN", "program": "our DFT code", "energy_above_hull_meV_per_atom": 0, "magnetic_order": "none"}, "run_times": {"this_property": ["Our DFT code, r²SCAN single point with density of states (24 atoms, 75 k-points, 500-point k-mesh for the density of states): 79 s on 16 vCPUs (Intel Xeon)."]}}